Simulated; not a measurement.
{"formula": "Rb3P6N11", "space_group": "P4_132", "property": "elastic stiffness", "method": {"name": "r²SCAN, from the stresses under strains of about 1% with the atoms relaxed, at 0 K", "program": "dft", "known_error": "In our tests of r²SCAN on semiconductors and insulators without moments, the bulk modulus was typically 6% from the measured one (167 crystals), and the shear modulus 4%, mostly too high (57)."}, "notes": ["The constants are the independent ones, in Voigt's notation.", "The first three moduli are a polycrystal's, as Hill's means of Reuss's and Voigt's bounds, and they give the sound speeds and the Debye temperature. The hydrostatic bulk modulus is a single crystal's, in the limit of zero pressure. The minimum conductivity is Cahill's estimate of what vibrations alone would carry in the same solid fully disordered, at high temperature, and isn't the crystal's.", "An elastically stable crystal can still have unstable vibrations.", "The remaining notes are on the crystal's structure and ground state.", "The gap in r²SCAN is typically 20 to 30% too narrow, by our tests."], "structure": {"cell": {"a": 10.525}, "sites": [["Rb", "4a", 0.375, 0.375, 0.375], ["Rb", "8c", 0.7619, 0.7619, 0.7619], ["P", "24e", 0.0405, 0.8206, 0.5475], ["N", "8c", 0.1994, 0.1994, 0.1994], ["N", "12d", 0.125, 0.1914, 0.4414], ["N", "24e", 0.0109, 0.3466, 0.2767]], "relaxed_in": "r²SCAN", "starting_structure": "a calculated one from the Materials Project"}, "values": {"bulk_modulus_GPa": 69.4, "shear_modulus_GPa": 59.1, "young_modulus_GPa": 138, "poisson_ratio": 0.17, "elastically_stable": true, "elastic_constants_GPa": {"C11": 145, "C12": 31.6, "C44": 60.9}, "density_g_per_cm3": 3.4, "hydrostatic_bulk_modulus_GPa": 69.4, "bulk_modulus_bounds_GPa": [69.4, 69.4], "shear_modulus_bounds_GPa": [59.1, 59.2], "universal_anisotropy_index": 0.01, "bulk_over_shear_modulus": 1.17, "young_moduli_along_x_y_z_GPa": [133, 133, 133], "linear_compressibilities_along_x_y_z_per_TPa": [4.81, 4.81, 4.81], "longitudinal_sound_speed_km_per_s": 6.6, "transverse_sound_speed_km_per_s": 4.17, "mean_sound_speed_km_per_s": 4.59, "debye_temperature_K": 559, "minimum_lattice_thermal_conductivity_W_per_m_K": 1.4}, "ground_state": {"method": "r²SCAN", "program": "dft", "energy_above_hull_meV_per_atom": 0, "magnetic_order": "none"}, "run_times": {"this_property": ["r²SCAN relaxation in a fixed cell for the elastic constants, 3 runs (80 atoms, 3×3×3 k-mesh): from 24 s (2 steps) to 99 s (6 steps) on 16 vCPUs (AMD EPYC), summing to 3.6 min."]}}